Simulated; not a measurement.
{"series": "The intrinsic stacking fault on (1 1 1) in zinc-blende CdTe(1−x)Se(x)", "what_changes": "the composition", "about": "These values are gathered from the members' own records, and the series may have further members that aren't given here. A pair of members is compared in the methods that have both. The methods disagree on it if two put it in opposite orders, each by more than any stated margin, and it's otherwise too close to tell if one is within that margin. Signs are counted likewise. A percentage is null where the mean size is within the margin. Agreement between methods doesn't show that they're right.", "quantities": [{"quantity": "the fault's energy, in mJ/m²", "methods_and_checks": ["r²SCAN relaxed a member in our DFT code, with plane waves and PAW, and any other functional is a single point on that structure, scaled to its own volume but for HSE06 and TASK. The changes from the pure host missed their check against six measured alloys, of Cu, Ag, Ni and Ge. All fell, as measured, but five fell too far, and the median error was 91% (19 mJ/m²). In Cu that can take the energy below zero, where the measured ones stay positive. The one semiconductor was GeSi, whose measured change is within its own error. Real alloys needn't be random."], "members": [{"member": "x = 0", "r2SCAN": 9.0, "HSE06": 9.0, "PBEsol": 11.3, "r2SCAN in VASP": 9.3}, {"member": "x = 0.167", "note": "Its 3 quasirandom cells span 0.3 mJ/m².", "r2SCAN": 7.6, "HSE06": 7.5, "PBEsol": 10.1}, {"member": "x = 0.333", "note": "Its 3 quasirandom cells span 0.6 mJ/m².", "r2SCAN": 6.3, "HSE06": 6.2, "PBEsol": 8.9}, {"member": "x = 0.5", "note": "Its 3 quasirandom cells span 0.8 mJ/m².", "r2SCAN": 4.2, "HSE06": 4.0, "PBEsol": 7.0}], "agreement": {"margin": 3.0, "all methods": {"on_each_member's_sign": {"agree": 4, "disagree": 0}, "on_each_pair's_order": {"agree": 2, "disagree": 0, "too_close_to_tell": 4}}, "HSE06 against r2SCAN": {"on_each_member's_sign": {"agree": 4, "disagree": 0}, "on_each_pair's_order": {"agree": 2, "disagree": 0, "too_close_to_tell": 4}, "mean_difference": -0.1, "mean_absolute_difference_as_percent_of_the_mean_size": 1.5, "mean_absolute_difference_in_changes_between_members_as_percent_of_their_mean_size": null}, "PBEsol against r2SCAN": {"on_each_member's_sign": {"agree": 4, "disagree": 0}, "on_each_pair's_order": {"agree": 2, "disagree": 0, "too_close_to_tell": 4}, "mean_difference": 2.55, "mean_absolute_difference_as_percent_of_the_mean_size": 37.6, "mean_absolute_difference_in_changes_between_members_as_percent_of_their_mean_size": null}}}]}